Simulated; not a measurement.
{"formula": "Y6PdBr10", "space_group": "P-1", "property": "Seebeck coefficient against doping and temperature", "of": {"carriers": "electrons"}, "method": {"name": "Boltzmann equation at a constant relaxation time, on r²SCAN's bands with spin–orbit coupling and without rVV10", "program": "The DFT code and BoltzTraP2 26.3.1", "known_error": "In our tests on 18 doped crystals with gaps under 1 eV in r²SCAN, it missed 76 measured coefficients by 24 μV/K in the median, and nine in ten by under 100. Our checks add no k-points between the lines that a note describes, so a value can occasionally be off by several times what they show, above all where many bands cross near an edge, as in a supercell."}, "notes": ["The undoped values hang on the gap, and the coefficient above all on the assumption that electrons and holes have the same relaxation time. At 300 K they hold only for a perfect crystal, since a real one's defects can outnumber so few carriers.", "Each mass is that of one parabolic band with as many electrons and the same conductivity or Seebeck coefficient. Those are of the electrons alone, and count the undoped crystal's own among them.", "The values without an axis are for grains of all orientations side by side. In so low a symmetry the axes are the conductivity's principal ones, which are found anew at each doping and temperature.", "While one sign of carrier conducts, the coefficient depends on how the relaxation time changes with energy, and not on its length. The second set of values has scattering in proportion to the density of states, which in doped crystals missed measurements by more, nearly always falling short, and sometimes had the wrong sign.", "The highest power factor is sought among the dopings of 10¹⁷ to 10²¹ per cm³ that give the coefficient the carriers' own sign, and leave the Fermi level within 0.5 eV of the gap.", "Doping only moves the Fermi level in the static crystal's bands, which is crude at 10²¹ per cm³. Phonon drag and polarons are left out, and whether the crystal can be so doped or so heated isn't calculated."], "caution": "Some of these results are doubtful; see the notes after them.", "values": {"net_doping_per_cm3": [1e+18, 1e+19, 1e+20, 1e+21], "seebeck_coefficient_microvolt_per_K": {"300 K": [-520, -327, -164, -49], "600 K": [-323, -420, -249, -85], "900 K": [-224, -268, -282, -111]}, "seebeck_coefficient_with_scattering_by_density_of_states_microvolt_per_K": {"300 K": [-421, -229, -79, -21], "600 K": [-334, -334, -165, -44], "900 K": [-228, -249, -214, -66]}, "seebeck_coefficient_by_axis_microvolt_per_K": {"best conducting": {"300 K": [-506, -313, -152, -53], "600 K": [-367, -416, -241, -91], "900 K": [-224, -293, -284, -119]}, "second": {"300 K": [-512, -320, -164, -48], "600 K": [-284, -424, -256, -84], "900 K": [-224, -246, -286, -109]}, "third": {"300 K": [-590, -393, -197, -42], "600 K": [-299, -419, -254, -71], "900 K": [-227, -255, -271, -97]}}, "conductivity_over_relaxation_time_1e18_per_ohm_m_s": {"300 K": [0.042, 0.41, 3.9, 27], "600 K": [0.11, 0.36, 3.3, 25], "900 K": [0.73, 0.83, 2.8, 21]}, "conductivity_over_relaxation_time_by_axis_1e18_per_ohm_m_s": {"best conducting": {"300 K": [0.065, 0.63, 5.5, 36], "600 K": [0.14, 0.49, 4.4, 33], "900 K": [0.91, 1.1, 3.8, 29]}, "second": {"300 K": [0.043, 0.43, 3.9, 30], "600 K": [0.11, 0.36, 3.4, 27], "900 K": [0.82, 0.93, 3.0, 23]}, "third": {"300 K": [0.017, 0.18, 2.2, 16], "600 K": [0.07, 0.21, 2.0, 14], "900 K": [0.45, 0.52, 1.7, 12]}}, "undoped_seebeck_coefficient_microvolt_per_K": {"300 K": -290, "600 K": -234, "900 K": -218}, "undoped_seebeck_coefficient_with_scattering_by_density_of_states_microvolt_per_K": {"300 K": -506, "600 K": -287, "900 K": -225}, "undoped_seebeck_coefficient_by_axis_microvolt_per_K": {"best conducting": {"300 K": -414, "600 K": -223, "900 K": -211}, "second": {"300 K": -169, "600 K": -231, "900 K": -224}, "third": {"300 K": -241, "600 K": -263, "900 K": -224}}, "undoped_conductivity_over_relaxation_time_1e18_per_ohm_m_s": {"300 K": 0.00037, "600 K": 0.093, "900 K": 0.72}, "undoped_conductivity_over_relaxation_time_by_axis_1e18_per_ohm_m_s": {"best conducting": {"300 K": 0.00047, "600 K": 0.12, "900 K": 0.89}, "second": {"300 K": 0.00038, "600 K": 0.1, "900 K": 0.81}, "third": {"300 K": 0.00025, "600 K": 0.061, "900 K": 0.45}}, "undoped_carriers_of_each_sign_per_cm3": {"300 K": 5800000000000000.0, "600 K": 1.9e+18, "900 K": 2e+19}, "fermi_level_above_the_conduction_band_bottom_eV": {"300 K": [-0.08, -0.02, 0.06, 0.21], "600 K": [-0.19, -0.12, 0.01, 0.19], "900 K": [-0.19, -0.18, -0.06, 0.17]}, "conductivity_mass_in_electron_masses": {"300 K": [0.68, 0.68, 0.73, 1.0], "600 K": [0.83, 0.83, 0.87, 1.1], "900 K": [1.0, 1.0, 1.0, 1.3]}, "seebeck_mass_in_electron_masses": {"300 K": [1.2, 1.3, 1.5, 1.7], "600 K": [1.5, 1.5, 1.6, 1.5], "900 K": [1.5, 1.5, 1.5, 1.4]}, "highest_power_factor_over_relaxation_time_1e10_W_per_m_K2_s": {"300 K": 11, "600 K": 25, "900 K": 33}, "doping_at_that_power_factor_per_cm3": {"300 K": 2e+20, "600 K": 3e+20, "900 K": 4e+20}, "seebeck_coefficient_at_that_power_factor_microvolt_per_K": {"300 K": -122, "600 K": -160, "900 K": -176}, "gap_of_these_bands_eV": 0.45}, "structure": {"cell": {"a": 7.213, "b": 9.058, "c": 9.062, "alpha": 108.76, "beta": 97.17, "gamma": 106.13}, "sites": [["Y", "2i", 0.0227, 0.6912, 0.9009], ["Y", "2i", 0.1254, 0.0423, 0.7455], ["Y", "2i", 0.3742, 0.1437, 0.1847], ["Pd", "1a", 0, 0, 0], ["Br", "2i", 0.0898, 0.371, 0.8206], ["Br", "2i", 0.2016, 0.7288, 0.637], ["Br", "2i", 0.2673, 0.084, 0.4645], ["Br", "2i", 0.373, 0.4702, 0.2781], ["Br", "2i", 0.4479, 0.8182, 0.0881]], "relaxed_in": "r²SCAN+rVV10", "starting_structure": "a calculated one from the Materials Project"}, "ground_state": {"method": "r²SCAN+rVV10", "program": "dft", "energy_above_hull_meV_per_atom": 14, "magnetic_order": "none"}, "notes_on_the_results": {"notes": ["The undoped crystal's own electrons and holes change the coefficient by 10 μV/K or more up to 10¹⁹ per cm³ at 600 K and up to 10²⁰ at 900 K, and the second set's often at heavier doping and lower temperature too. Those values hang on the gap, and on giving electrons and holes the same relaxation time. r²SCAN usually makes a gap too narrow. HSE06 gives these bands a gap of 0.72 eV.", "The bands have a gap of 0.45 eV, against a gap of 0.45 eV without spin–orbit coupling.", "Within 0.3 eV of their bottom, the conduction bands have minima at the zone-boundary point k = (0.5, −0.5, 0) (one valley), at the zone-boundary point k = (0, 0, 0.5) (one valley, 0.05 eV higher), at the zone-boundary point k = (0.5, −0.5, 0.5) (one valley, 0.06 eV higher) and at a point near k = (0.57, −0.4, 0.12) (2 valleys, 0.20 eV higher). Here k is in the reciprocal axes of the conventional cell. Valleys with a barrier of under 15 meV between them count as one. Where two bands cross, the interpolation can make the crossing look like a valley.", "The sums count the calculated bands' states within 1.2 eV of the band edges, with BoltzTraP2's limit on the Fermi function's argument (fd._FD_XMAX) set to 60. For the second set, our script finds the mean squared velocity at each energy in bins of 0.005 meV, on up to eight randomly shifted k-meshes.", "BoltzTraP2 interpolated the bands from 1,124 k-points that symmetry leaves distinct, and misses further points near the edges by about 1 meV. The crystal's lattice planes lie up to 8.3 Å apart, so each k-point near a band edge was put on a line of 16 across the zone, at right angles to those planes. As a check, the sums were repeated with lines of half as many, and with a Fourier series that is smoother from one line to the next, each time with other random shifts. That changes the given tables of Seebeck coefficients and conductivities by 5% or less, with a coefficient's size taken as at least 86 μV/K and at most 500.", "The remaining notes are on the crystal's structure and ground state.", "In r²SCAN+rVV10, a gap as narrow as this crystal's is often half the real one, or less."]}, "run_times": {"this_property": ["r²SCAN single point, 2 runs (17 atoms): 11 s (36 k-points) and 14 s (80 k-points) on 16 vCPUs (AMD EPYC).", "r²SCAN single point with band energies, 3 runs (17 atoms, 48 k-points): from 14 s (bands at 15 k-points) to 25 s (bands at 155 k-points) on 16 vCPUs (AMD EPYC), summing to 56 s.", "r²SCAN+SOC single point with band energies, 4 runs (17 atoms, 36 k-points): from 55 s (bands at 42 k-points) to 2.6 min (bands at 129 k-points) on 16 vCPUs (Intel Xeon), summing to 7.9 min.", "r²SCAN+SOC single point with band energies, 4 runs (17 atoms, 36 k-points): from 3.5 min (bands at 190 k-points) to 11 min (bands at 191 k-points) on 16 vCPUs (Intel Xeon), summing to 24 min.", "BoltzTraP2, band interpolation and Boltzmann transport, 3 runs (17 atoms, 9 bands): from 9 s to 13 s (both of those: 1,124 irreducible k-points) on 4 vCPUs (AMD EPYC), summing to 33 s.", "BoltzTraP2, band interpolation and search for valleys (17 atoms, 9 bands, 367 irreducible k-points): 3 s on 4 vCPUs (Intel Xeon).", "Together these used 9.0 vCPU-hours."]}}